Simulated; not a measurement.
{"formula": "Ag6Mo10O33", "space_group": "P-1", "property": "doping limits", "method": {"name": "r²SCAN supercells of the charged native defects, at one k-point, corrected for their size, and set against HSE06's band edges", "program": "VASP 6.6.1, with our DFT code for the band edges and the permittivity, and pydefect 0.10.1 for the correction", "known_error": "Where two crystals' limits differed by 0.75 eV or more, the one with the lower value had reached the higher measured carrier density in 26 of 26 p-type pairs, mostly against three oxides, and 36 of 47 n-type ones, and in wide gaps the limits can be too hopeful by 0.7 eV or more."}, "notes": ["A limit is the Fermi level at which the first of these native defects costs nothing, and says nothing of whether a dopant dissolves or is shallow.", "The remaining notes are on the crystal's structure and ground state.", "r²SCAN puts Cu's and Ag's filled d levels too high, so such a compound's gap is typically 0.8 to 1.5 eV too narrow, and can close."], "caution": "Some of these results are doubtful; see the notes after them.", "values": {"host_band_gap_eV": 3.12, "p_type_limit_above_valence_band_eV": 1.46, "n_type_limit_below_conduction_band_eV": 0.89, "growth_for_these_limits": "the one that needs the least gas"}, "structure": {"cell": {"a": 7.527, "b": 8.18, "c": 11.269, "alpha": 83.68, "beta": 77.36, "gamma": 74.75}, "sites": [["Ag", "2i", 0.1606, 0.478, 0.2098], ["Ag", "2i", 0.347, 0.0146, 0.2474], ["Ag", "2i", 0.494, 0.4472, 0.7621], ["Mo", "2i", 0.0678, 0.7647, 0.5074], ["Mo", "2i", 0.1505, 0.2041, 0.97], ["Mo", "2i", 0.182, -0.0007, 0.6842], ["Mo", "2i", 0.2904, 0.797, 0.9836], ["Mo", "2i", 0.4348, 0.2281, 0.4922], ["O", "1a", 0, 0, 0], ["O", "2i", 0.0302, 0.0115, 0.3764], ["O", "2i", 0.0373, 0.6201, 0.6264], ["O", "2i", 0.0993, 0.1713, 0.7742], ["O", "2i", 0.1054, 0.6686, 0.0218], ["O", "2i", 0.1787, 0.2122, 0.1181], ["O", "2i", 0.1778, 0.6512, 0.3814], ["O", "2i", 0.1864, 0.1756, 0.5188], ["O", "2i", 0.215, 0.8273, 0.7879], ["O", "2i", 0.2574, 0.3539, 0.8887], ["O", "2i", 0.2937, 0.8242, 0.5303], ["O", "2i", 0.327, 0.8006, 0.1301], ["O", "2i", 0.3484, 0.0065, 0.9208], ["O", "2i", 0.3915, 0.3826, 0.5917], ["O", "2i", 0.4049, 0.3306, 0.3531], ["O", "2i", 0.4432, 0.0148, 0.6216], ["O", "2i", 0.4839, 0.6509, 0.9147]], "relaxed_in": "r²SCAN", "starting_structure": "a calculated one from the Materials Project"}, "ground_state": {"method": "r²SCAN", "program": "our DFT code", "energy_above_hull_meV_per_atom": 15, "magnetic_order": "none"}, "notes_on_the_results": {"notes": ["The limits are from vacancies of Ag, Mo and O; the vacancy of a whole MoO₄ ion; interstitial Ag, Mo and O; the antisites O on Ag, O on Mo, Ag on O, Mo on O, Mo on Ag and Ag on Mo. Of the sites of Mo and O, only three each were calculated. Net charges are in brackets, with any spin. With its electrons paired, each is taken at its usual charges, or, if it has none, at growing charges of both signs, up to one that is too great for it, and beyond 4 only as far as its ions' full charges lead. Unpaired electrons are tried where one of those states has a level for them. A listed state needn't be the defect's stable one anywhere in the gap, and at a high charge may include carriers that the host traps beside it. No molecular ion was calculated as an interstitial. The supercell has 98 atoms, and its images lie 9.5 Å apart. There, at one mean-value k-point, away from Γ, VASP relaxed 155 defect structures with PBEsol, and then, with r²SCAN, each defect's best at each charge that it held. A relaxation stops, often at its first step in the second functional, once it is predicted to gain under 4 meV more in the first or 8 meV in the second, and that gain is counted. One that runs out of steps may have up to 50 meV left. The size correction (after Kumagai and Oba) uses a static permittivity of 12 to 30 by axis.", "Aligned by the mean electrostatic potential, HSE06's valence-band top lies 0.76 eV below r²SCAN's, and its conduction-band bottom 0.36 eV above r²SCAN's, whose gap is 2.00 eV with the supercell's settings. HSE06 can make a gap this wide too narrow, and both limits too hopeful. In our tests the limits were up to 0.7 eV too hopeful in main-group oxides and nitrides, and the gaps fell shortest in salts, while those of titanates and a tantalate were about right. The chemical potentials are bounded by the crystal's competing phases, calculated in our DFT code with r²SCAN at 0 K, and by O₂ at 1000 K and 1 bar, with free energies from CODATA and the NIST-JANAF tables. Any lower form of its own formula is ignored. These energies put the crystal 15 meV per atom above its competing phases of other formulas, which is within the functional's error, so it is taken as level with them, which narrows the chemical potentials' range or fixes them.", "p-type limit: 1.46 eV, counted from the valence-band top into the gap. With the Fermi level there, interstitial Ag (+) costs nothing. This is with chemical potentials, counted from the elements at 0 K, of 0.00 eV for Ag, −5.08 eV for Mo and −1.07 eV for O, in equilibrium with elemental Ag, solid MoO₃ from the Materials Project and solid Ag₄Mo₅O₁₇ (structure by analogy). By these energies the crystal can't form from O₂ at 1000 K and 1 bar (−1.10 eV for O), so the growth that needs the least of that gas is taken, whether or not it is the best. For p-type doping it is usually the worst. The limit depends on how stable solid Ag₄Mo₅O₁₇ really is, for which only a predicted structure was used.", "In that growth, with the Fermi level at the valence-band top, the formation energies, in the order in which the donors would pin it, are −1.46 eV for interstitial Ag (+), −4.64 eV for Mo on Ag (5+), −2.67 eV for Ag on O (3+), −1.59 eV for the O vacancy (2+), −2.96 eV for Mo on Ag (4+, spin 1/2), −2.82 eV for interstitial Mo (5+, spin 1/2), −4.13 eV for Mo on O (8+), −1.29 eV for the O vacancy (3+, spin 1/2), −2.08 eV for Mo on O (6+), −0.27 eV for Ag on O (2+, spin 1/2), −0.55 eV for Mo on O (5+, spin 1/2), 1.37 eV for Mo on O (4+, spin 1), 2.90 eV for Mo on O (3+, spin 1/2), 1.07 eV for the O vacancy (+, spin 1/2), 1.41 eV for Ag on O (+), 4.20 eV for Mo on O (2+), 4.77 eV for O on Ag (+) and 5.89 eV for Mo on O (+, spin 1/2). Where a defect costs more at a greater charge, by these energies it never takes that charge with the Fermi level in the gap. For the MoO₄ vacancy (2+), interstitial Mo (6+), a lower form of Mo on O (2+), a lower form of Mo on O (4+, spin 1) and Mo on O (7+) there is only a rough estimate from PBEsol, by which each would pin the Fermi level later. Interstitial Ag (+) has 4 O at 2.17 to 2.65 Å.", "n-type limit: 0.89 eV, counted from the conduction-band bottom into the gap. With the Fermi level there, the Ag vacancy (−) costs nothing. This is in the same growth. The limit depends on how stable solid Ag₄Mo₅O₁₇ really is, for which only a predicted structure was used.", "In that growth, with the Fermi level at the conduction-band bottom, the formation energies, in the order in which the acceptors would pin it, are −0.89 eV for the Ag vacancy (−), −1.68 eV for Ag on Mo (5−), −1.60 eV for the Mo vacancy (6−), −0.62 eV for O on Ag (3−), −0.74 eV for Ag on Mo (4−, spin 1/2), −0.70 eV for the Mo vacancy (5−, spin 1/2), 0.37 eV for O on Ag (2−, spin 1/2), 1.04 eV for O on Mo (4−), 0.68 eV for interstitial O (2−), 1.61 eV for O on Mo (3−, spin 1/2), 3.35 eV for O on Mo (2−), 1.88 eV for O on Ag (−), 2.90 eV for Ag on O (−), 3.45 eV for interstitial O (−, spin 1/2) and 8.09 eV for Mo on O (2−). For a lower form of interstitial O (2−) there is only a rough estimate from PBEsol, by which it would pin the Fermi level later. Around the Ag vacancy (−), its 5 nearest O (at first 2.34 to 2.62 Å away) move about 0.1 Å outwards.", "Interstitial Mo (7+), O on Ag (3+), O on Ag (2+), O on Mo (2+), O on Mo (+) and Ag on O (4+) are left out, since each doesn't hold that charge here, and takes electrons from the valence band or from distant atoms. O on Mo (6−), O on Mo (5−), Ag on O (3−), Ag on O (2−), Mo on O (4−), Mo on O (−) and Mo on O (3−) are left out, since each doesn't hold that charge here, and gives electrons to the conduction band or to distant atoms. Whether a defect holds a charge was tested only in PBEsol or r²SCAN, so a state that is left out might be held with the Fermi level between r²SCAN's band edge and HSE06's. A hole or an electron in a wide orbital that is made of a band's own states is taken to move with that band's edge from r²SCAN to HSE06. The formation energies above include that change, which is 0.76 eV for the O vacancy (3+, spin 1/2), 0.36 eV for the O vacancy (+, spin 1/2), 1.52 eV for O on Ag (+), 0.36 eV for Ag on O (2+, spin 1/2) and 0.76 eV for interstitial O (−, spin 1/2)."]}, "run_times": {"this_property": ["Our DFT code, r²SCAN single point (49 atoms, 18 k-points): 11 s on 16 vCPUs (AMD EPYC).", "Our DFT code, HSE06 single point with band energies (49 atoms, 18 k-points, bands at 4 k-points): 8.1 min on 32 vCPUs (AMD EPYC).", "Our DFT code, r²SCAN single point with band energies (49 atoms, 32 k-points, bands at 4 k-points): 18 s on 16 vCPUs (AMD EPYC).", "Our DFT code, r²SCAN DFPT Γ-point phonons, permittivity and Born charges with their ground state (49 atoms, 32 k-points, further k-points of its own for the field's response): 8.8 min on 16 vCPUs (AMD EPYC).", "Our DFT code, r²SCAN DFPT Γ-point phonons with their ground state (49 atoms, 96 k-points): 34 min on 16 vCPUs (AMD EPYC).", "pydefect, finite-size charge corrections, 195 runs: 2 to 4 s each on 4 vCPUs, summing to 10 min.", "Its runs, timed or not, include those on the perfect crystal, and any on an element, but not those behind its hull of competing phases."]}}